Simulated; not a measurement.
{"formula": "SrCa5Cd3", "space_group": "P6_3/mcm", "property": "vacancy", "of": {"defect": "Sr vacancy", "charge": 0}, "method": {"name": "r²SCAN supercell, relaxed in a fixed cell", "program": "dft", "known_error": "In 25 pure metals the vacancy's energy was 0.3 eV from the measured one on average and up to 1.1 eV off; no alloy or metallic compound was checked, and of magnetic compounds only two oxides, whose O vacancies were 0.3 and 0.9 eV too high."}, "notes": ["It is in a supercell of 54 atoms that repeats every 9.8 Å.", "Its cell was run without spin, so no moment was looked for.", "In the compound the chemical potential of Sr is at most its element's, and wherever it is lower, the vacancy costs less by as much."], "caution": "Some of these results are doubtful; see the notes after them.", "values": {"formation_energy_with_its_atom_put_in_its_element_eV": 0.23, "the_same_with_no_atom_moved_eV": 1.0, "element_as": "fcc Sr (space group Fm-3m, ferromagnetic in r²SCAN, unlike the real metal; the moments lower that metal by about 8 meV per Sr atom)", "change_of_net_moment_muB": null}, "structure": {"cell": {"a": 9.813, "c": 7.147}, "sites": [["Sr", "2b", 0, 0, 0], ["Ca", "4d", "1/3", "2/3", 0], ["Ca", "6g", 0.3391, 0, 0.25], ["Cd", "6g", 0.6663, 0, 0.25]], "relaxed_in": "r²SCAN", "starting_structure": "a calculated one from the Alexandria database"}, "ground_state": {"method": "r²SCAN", "program": "dft", "energy_above_hull_meV_per_atom": 54, "magnetic_order": "none"}, "notes_on_the_results": {"notes": ["Another defect let the crystal relax to a form that is 10 meV per atom lower, so the crystal may be unstable, though in a metal so small a gain may come from the sampling of k-points.", "Relaxing moves the nearest atoms: 2 Sr by 0.31 Å inwards; 6 Cd by 0.25 Å outwards; 6 Ca by 0.35 Å inwards.", "A learned potential (PET-OMat) gave DFT its first guess, and found no other low minimum by pushing the atoms around this vacancy. From the undistorted crystal, DFT reached the same energy."]}, "run_times": {"this_property": ["The learned potential PET-OMat, relaxations of a supercell with a vacancy (53 atoms, 1 defect position): 34 s on 16 vCPUs (AMD EPYC).", "r²SCAN relaxation in a fixed cell, 3 runs (18 k-points): from 40 s (54 atoms, 4 steps) to 49 s (53 atoms, 4 steps) on 16 vCPUs (Intel Xeon), summing to 2.2 min.", "r²SCAN single point, 3 runs: from 13 s (53 atoms, 18 k-points) to 51 s (53 atoms, 108 k-points) on 16 vCPUs, summing to 88 s.", "r²SCAN single point (18 atoms, 54 k-points): 23 s on 4 vCPUs (Intel Xeon).", "Together these used 70 vCPU-minutes.", "Its runs, timed or not, include those on the perfect crystal, but not any shared ones behind its element's energy."]}}